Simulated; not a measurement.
{"formula": "RbAgBaBr4", "space_group": "P2_1/m", "property": "band gap", "method": {"name": "HSE06, without phonons or spin–orbit coupling, but for the values that name the coupling", "program": "dft"}, "notes": ["Coordinates of k are in the reciprocal axes of the conventional cell."], "structure": {"cell": {"a": 7.411, "b": 7.295, "c": 9.369, "beta": 109}, "sites": [["Rb", "2e", 0.2316, 0.25, 0.0559], ["Ag", "2e", 0.7593, 0.25, 0.6921], ["Ba", "2e", 0.2403, 0.25, 0.5601], ["Br", "2e", 0.5654, 0.25, 0.3983], ["Br", "2e", 0.576, 0.25, 0.8854], ["Br", "4f", 0.0254, 0.513, 0.733]], "relaxed_in": "r²SCAN+rVV10", "starting_structure": "a calculated one from the Alexandria database"}, "values": {"band_gap_eV": 4.07, "gap_type": "indirect", "valence_top_at": "zone-boundary point k = (0.5, 0, 0)", "conduction_bottom_at": "Γ", "least_direct_gap_eV": 4.11, "least_direct_gap_at": "Γ", "band_gap_with_spin_orbit_eV": 4.06}, "ground_state": {"method": "r²SCAN+rVV10", "program": "dft", "energy_above_hull_meV_per_atom": 47, "band_gap_eV": 3.33, "magnetic_order": "none"}, "notes_on_the_results": {"notes": ["The gap with spin–orbit coupling is HSE06's, less the 0.01 eV that the coupling takes from the gap in r²SCAN on this structure."], "on_the_method": {"known_error": "In our tests on ten ionic halides to which it gave 4 to 6 eV, HSE06 was 1.1 to 2.6 eV narrower than the measured band gap."}}, "run_times": {"this_property": ["HSE06 single point with band energies (14 atoms, 18 k-points, bands at 4 k-points): 20 s on 16 vCPUs (Intel Xeon).", "r²SCAN single point (14 atoms, 24 k-points): 27 s on 4 vCPUs (Intel Xeon).", "r²SCAN single point (14 atoms, 90 k-points): 21 s on 16 vCPUs (Intel Xeon).", "r²SCAN single point with band energies (14 atoms, 24 k-points, bands at 76 k-points): 12 s on 16 vCPUs (Intel Xeon).", "r²SCAN single point with band energies (14 atoms, 24 k-points, bands at 20 k-points): 20 s on 4 vCPUs (Intel Xeon).", "r²SCAN+SOC single point with band energies (14 atoms, 24 k-points, with a search for the band edges over many further k-points): 39 s on 16 vCPUs (Intel Xeon).", "Together these used 28 vCPU-minutes.", "Of these, the runs added for a study of the band edges with spin–orbit coupling (methods run: r²SCAN, r²SCAN+SOC) used 22 vCPU-minutes.", "A calculation may also rest on runs that weren't added for it."]}}